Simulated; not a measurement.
{"formula": "SnTe", "space_group": "R3m", "property": "effective masses", "method": {"name": "r²SCAN+rVV10 without spin–orbit coupling or phonons, as the bare bands' conductivity masses, averaged over each edge's carriers at 300 K", "program": "The DFT code and BoltzTraP2 26.3.1", "known_error": "Our tests don't cover masses that fail their checks, or that are from a gap under 0.1 eV."}, "notes": ["The remaining notes are on the crystal's structure and ground state.", "The ground state's two gaps alone don't show whether spin–orbit coupling has inverted the bands.", "With spin–orbit coupling a gap in r²SCAN+rVV10 is usually too narrow, unless the bands are inverted, so it needn't be nearer the real one than the gap without."], "caution": "The crystal's structure or ground state is in some doubt; see the notes after the results.", "values": {"electron_mass_mₑ": null, "hole_mass_mₑ": null}, "structure": {"cell": {"a": 4.469, "c": 11.078}, "sites": [["Sn", "3a", 0, 0, 0], ["Te", "3a", 0, 0, 0.4852]], "relaxed_in": "r²SCAN+rVV10", "starting_structure": "a calculated one from the Open Quantum Materials Database"}, "ground_state": {"method": "r²SCAN+rVV10", "program": "dft", "energy_above_hull_meV_per_atom": 0, "magnetic_order": "none"}, "notes_on_the_results": {"notes": ["Carrier masses, by BoltzTraP2 on the DFT code's bands in r²SCAN+rVV10 without spin–orbit coupling, whose gap is 0.24 eV. They are averaged over the carriers in all of a band edge's valleys at 300 K, with one relaxation time. Below, k is in the reciprocal axes of the conventional cell. The figures in these notes are only a guide, and aren't given as values.", "Electrons, whose edge lies at the zone-boundary point k = (0.5, 0, 0.5): 0.21 mₑ in the ab plane and 0.14 along c, with a harmonic mean of 0.18. Their density-of-states mass, with all bands and valleys, is 0.70 mₑ. At the edge's own wavevector, the next band lies 0.26 eV higher. Among the states within 0.1 eV of the edge, that vertical distance falls to about 0.19 eV.", "Holes, whose edge lies at the zone-boundary point k = (0.5, 0, 0.5): 0.076 mₑ in the ab plane and 0.046 along c, with a harmonic mean of 0.063. Their density-of-states mass, with all bands and valleys, is 0.14 mₑ. At the edge's own wavevector, the next band lies 2.07 eV lower. Among the states within 0.1 eV of the edge, that vertical distance falls to about 1.97 eV.", "These masses aren't settled, since they fail our usual checks: the interpolation misses further levels near the edges by about 12 meV.", "The remaining notes are on the crystal's structure and ground state.", "In r²SCAN+rVV10, a gap as narrow as this crystal's is often half the real one, or less."]}, "run_times": {"this_property": ["r²SCAN+rVV10 single point with band energies, 10 runs (2 atoms, 7×7×7 k-mesh): from 4 s (bands at 1 k-point) to 12 s (bands at 745 k-points) on 4 vCPUs (AMD EPYC), summing to 80 s.", "BoltzTraP2, band interpolation and Boltzmann transport (2 atoms, 4 bands, 594 irreducible k-points): 38 s on 4 vCPUs (Intel Xeon).", "Together these used 7.9 vCPU-minutes."]}}